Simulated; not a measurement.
{"formula": "RbInSnF6", "space_group": "P312", "property": "spin–orbit splittings at the band edges", "method": {"name": "r²SCAN with spin–orbit coupling", "program": "dft", "known_error": "In our tests on 11 semiconductors with no atom heavier than tellurium, r²SCAN's split-off energies were typically 5% under the measured ones (in Carrier and Wei, arXiv:cond-mat/0403409), while its gaps are usually too narrow, and its spin splittings have had only one test against measurement (Sakano et al., arXiv:1205.3005)."}, "notes": ["The bands, and so the gap, were made self-consistent with spin–orbit coupling, with no atom moved.", "Coordinates of k are in the reciprocal axes of the conventional cell.", "The remaining notes are on the crystal's structure and ground state.", "The gap of a halide in r²SCAN is typically 25 to 35% too narrow, by our tests."], "structure": {"cell": {"a": 6.132, "c": 5.612}, "sites": [["Rb", "1a", 0, 0, 0], ["In", "1d", "1/3", "2/3", 0.5], ["Sn", "1f", "2/3", "1/3", 0.5], ["F", "6l", 0.0353, 0.3925, 0.2981]], "relaxed_in": "r²SCAN", "starting_structure": "a calculated one from the Alexandria database"}, "values": {"r²SCAN_gap_without_the_coupling_eV": 3.95, "r²SCAN_gap_with_the_coupling_eV": 3.91, "valence_top_at": "near k = (0.67, −0.33, 0.42)", "conduction_bottom_at": "A", "valence_spin_splitting_meV": 4, "conduction_spin_splitting_meV": 0, "conduction_spin_splitting_coefficient_α_eV_Å": "under 0.05"}, "ground_state": {"method": "r²SCAN", "program": "dft", "energy_above_hull_meV_per_atom": 93, "magnetic_order": "none"}, "notes_on_the_results": {"notes": ["Without the coupling, neither edge is a threefold level that lies clear of the other bands, so no split-off energy is given.", "Spins at the valence edge: the band's two branches lie 3.6 meV apart. The edge is a valley away from the k-points at which time reversal makes them meet, so it has no linear coefficient.", "Spins at the conduction edge: the band's two branches lie within 1 meV of each other. Near A they have no splitting that is linear in k, or one with a coefficient under 0.05 eV Å. The fit gives about 0.009, which is too small to be resolved here."]}, "run_times": {"this_property": ["r²SCAN+SOC single point with band energies (9 atoms, 4×4×4 k-mesh, with a search for the band edges over many further k-points): 10 s on 16 vCPUs (AMD EPYC)."]}}